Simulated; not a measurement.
{"formula": "NiTiAsO6", "space_group": "P-31c", "property": "electric field gradients and quadrupole couplings", "method": {"name": "r²SCAN+U (U = 2.4 eV on Ni and 1.4 eV on Ti)", "program": "our DFT code", "known_error": "In our tests on 74 crystals, none a known magnet or with a U, 83 quadrupole couplings lay typically 10% from the measured ones, but small ones can be far off, and in four salts with nearly degenerate d orbitals Fe's Mössbauer splittings were mostly 1.6 to 3 times too large."}, "notes": ["The gradients are for atoms at rest. Vzz is the tensor's principal value of largest size. A coupling is the size of eQVzz/h, for the isotope's tabulated quadrupole moment Q (Stone, IAEA, INDC(NDS)-0833, 2021).", "The gradient at Ni is less sure than the known error says. In our repeats of gradients over 0.3 × 10²¹ V/m² that passed our other checks, our DFT code's and VASP's sizes differed by over a quarter at 17 of 48 sites of Ni and 12 of 44 of Ir, against 4% of all others.", "The remaining notes are on the crystal's structure and ground state.", "In our tests on oxides, the gap in r²SCAN with a U missed measured ones by 0.5 eV on average, and was about as often too wide as too narrow.", "r²SCAN+U can choose the wrong magnetic order, or give one to a crystal that really has none."], "caution": "The crystal's structure or ground state is in some doubt; see the notes after the results.", "values": {"sites": {"Ni": {"Vzz_1e21_V_per_m2": 3.67, "asymmetry": 0.39, "isotope": "61Ni", "quadrupole_coupling_size_MHz": 14.4, "highest_NQR_line_MHz": 7.37}, "Ti": {"Vzz_1e21_V_per_m2": 4.39, "asymmetry": 0.75, "isotope": "49Ti", "quadrupole_coupling_size_MHz": 26.2, "highest_NQR_line_MHz": 5.29}, "As": {"Vzz_1e21_V_per_m2": -2.21, "asymmetry": 0.53, "Vzz_axis": "towards a neighbouring O", "isotope": "75As", "quadrupole_coupling_size_MHz": 16.6, "highest_NQR_line_MHz": 8.68}, "O": {"Vzz_1e21_V_per_m2": 8.95, "asymmetry": 0.48, "isotope": "17O", "quadrupole_coupling_size_MHz": 5.54, "highest_NQR_line_MHz": 1.6}}}, "structure": {"cell": {"a": 4.959, "c": 8.515}, "sites": [["Ni", "2b", 0, 0, 0], ["Ti", "2c", "1/3", "2/3", 0.25], ["As", "2d", "2/3", "1/3", 0.25], ["O", "12i", 0.0194, 0.3619, 0.6326]], "relaxed_in": "r²SCAN+U (U = 2.4 eV on Ni and 1.4 eV on Ti)", "starting_structure": "a calculated one from the Alexandria database"}, "ground_state": {"method": "r²SCAN+U", "program": "our DFT code", "energy_above_hull_meV_per_atom": 169, "magnetic_order": "antiferromagnetic", "kind_of_order_is_decided_in_this_method": false}, "notes_on_the_results": {"notes": ["By Löwdin's projections, As's p orbital along the axis of Vzz holds 0.66 electrons, and the two across it 0.66 each on average. These counts move charge from anions to cations, so they compare only between sites with like neighbours, and to about 0.03 electron. In our tests an imbalance of under 0.2 electron followed the gradient poorly.", "The gradients are those of the magnetic state, whose order, uneven filling of the orbitals or slight distortion can give a site a gradient or an asymmetry that the structure's symmetry forbids. Where it makes a site's atoms differ, the largest is given. Vzz runs from −6.23 to +8.95 at O. An NQR line leaves out the hyperfine field of that order, which would split it.", "The remaining notes are on the crystal's structure and ground state.", "The magnetic order is undecided, since the runs disagree on how the lowest states rank.", "In its magnetic order, a distortion strains the crystal by up to 2.2% and shifts atoms by up to 0.07 Å, which is averaged out in the structure that is given.", "The electrons with a U may settle in several states, and this is the lowest that a search found in this cell."]}, "run_times": {"this_property": ["Our DFT code, r²SCAN+U single point with electric field gradients (36 atoms, 300 k-points, spin-polarised): 2.3 min on 16 vCPUs (AMD EPYC).", "Our DFT code, r²SCAN+U single point (36 atoms, 300 k-points, spin-polarised): 3.0 min on 16 vCPUs (AMD EPYC).", "Together these used 86 vCPU-minutes."]}}